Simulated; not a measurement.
{"formula": "LiPr2OsO6", "space_group": "P2_1/c", "property": "refractive index and optical absorption", "method": {"name": "r²SCAN by independent particles, moved to HSE06's gap, without excitons, local fields, phonons or spin–orbit coupling", "program": "our DFT code", "known_error": "We have no test on magnets or with 4f electrons held in the core, and in our tests on 54 other crystals with direct gaps over 1.2 eV, it missed the refractive index measured below the gap by 3% on average."}, "notes": ["Spin–orbit coupling, which is left out, may change the gap and this spectrum.", "Spin–orbit coupling, which is left out, may lower the onsets.", "The onsets share the error of HSE06's gap. In our one test on a magnet of a 4d or 5d metal HSE06's gap was about 2 eV wider than the measured one, and in 44 magnetic insulators of 3d metals it missed by 0.7 eV on average.", "The remaining notes are on the crystal's structure and ground state.", "Pr is calculated as trivalent, with its 4f electrons held in the core, so their moment and levels are left out. Its PAW file is pslibrary's, regenerated with an added f projector that was set by agreement with VASP.", "Pr's filled 4f level can really lie above the anions' bands, and narrow the gap greatly.", "With spin–orbit coupling a gap in r²SCAN is usually too narrow, so it needn't be nearer the real one than the gap without.", "The ground state's values with spin–orbit coupling are our DFT code's without it, plus the changes that VASP finds in r²SCAN, since our DFT code can't add it with our PAW files that hold 4f electrons in the core.", "The magnetic orders were compared without spin–orbit coupling, which is strong on Os, and can change which is lowest.", "r²SCAN can choose the wrong magnetic order, or give one to a crystal that really has none."], "caution": "Some of these results are doubtful; see the notes after them.", "structure": {"cell": {"a": 5.486, "b": 5.748, "c": 9.505, "beta": 124.84}, "sites": [["Li", "2a", 0, 0, 0], ["Pr", "4e", 0.2348, 0.0622, 0.7489], ["Os", "2d", 0.5, 0, 0.5], ["O", "4e", 0.1661, 0.1917, 0.4556], ["O", "4e", 0.2636, 0.7154, 0.4517], ["O", "4e", 0.3448, 0.0248, 0.2566]], "relaxed_in": "r²SCAN", "starting_structure": "a calculated one from the Materials Project"}, "values": {"refractive_index_at_long_wavelengths": 2.22, "electronic_permittivity": 4.91, "refractive_index_at_589_nm": 2.33, "refractive_index_at_589_nm_by_polarisation": {"at 5° from c": 2.27, "at 37° from a": 2.31, "at 19° from b": 2.39}, "birefringence_at_long_wavelengths": 0.075, "birefringence_at_589_nm": 0.124, "abbe_number": null, "onset_of_direct_absorption_at_1_per_μm_eV": 2.73, "onset_above_band_gap_eV": 0.31, "onset_of_direct_absorption_at_10_per_μm_eV": 2.89, "direct_absorption_at_589_nm_per_μm": 0, "efficiency_of_an_ideal_solar_cell_0.5_μm_thick_by_direct_absorption_percent": 7.5}, "ground_state": {"method": "r²SCAN", "program": "our DFT code", "energy_above_hull_meV_per_atom": 0, "magnetic_order_without_4f_moments": "antiferromagnetic"}, "notes_on_the_results": {"notes": ["Every transition is moved up by 1.21 eV, which makes the least direct gap 2.41 eV, as in HSE06. That is also its band gap.", "The transition across r²SCAN's least direct gap is forbidden or nearly so: its Kane energy 2|p|²/m is under 0.01 eV. No transition at that point up to 3.0 eV higher has a mean Kane energy of 1 eV.", "Direct absorption that is under 1 per μm, but can still matter in a thick piece, begins at the least direct gap of 2.41 eV.", "Some polarisation reaches 1 per μm at 2.65 eV, and at 2.77 eV all of them do, a spread of 0.12 eV. The first polarisation lies at 42° from a and the last at 28° from c, 82° apart.", "Up to 9 eV, the mean ε₂, smoothed, has peaks of 2.8 at 3.0 eV and 4.9 at 4.9 eV.", "The mean index rises by 0.1489 from 656 to 486 nm, for an Abbe number of 8.9, which doesn't count, since the crystal absorbs at or near those wavelengths.", "Sunlight (AM1.5G) offers 7.3 mA/cm² above the band gap of 2.41 eV, of which a film 500 nm thick on a mirror, with no reflection at its front, absorbs 3.9. With only the radiative loss of a perfect absorber with that gap, a film's efficiency would be 7.5%. That is as uncertain as the absorption near the edge.", "The shift exceeds the gap that it corrects, so the strength of the absorption near the edge is uncertain. Where that absorption is strong, the index is uncertain too, even at long wavelengths. In a magnet one shift for all transitions is crude, and those within an ion's own shell, which colour many such crystals, are missing. If p, d or f levels of Os form a band edge, spin–orbit coupling mixes them, which can brighten a weak or forbidden transition, though not one that parity forbids, and can shrink the spread between polarisations. The 4f electrons of Pr are held in the core, so every transition from or to them is missing, and the real crystal can absorb light below these onsets.", "The remaining notes are on the crystal's structure and ground state.", "The ground state's band edges weren't searched for again with spin–orbit coupling, so its gap with that may be too wide.", "Without a U, the gap in r²SCAN of a compound with moments on an open d shell can be several times too narrow."]}, "run_times": {"this_property": ["Our DFT code, HSE06 single point (40 atoms, 16 k-points, spin-polarised): 5.9 min on 32 vCPUs (AMD EPYC).", "Our DFT code, r²SCAN single point with independent-particle optics, 2 runs (40 atoms, 96 k-points, spin-polarised): 2.6 min (1 k-point for the optics, 110 empty bands) and 72 min (170 empty bands) on 16 vCPUs (AMD EPYC).", "Together these used 23 vCPU-hours."]}}